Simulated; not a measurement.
{"formula": "Na3Ba(O2)4", "space_group": "I4/mmm", "property": "magnetic ordering temperature, exchange couplings and magnons", "method": {"name": "r²SCAN linear response, with a classical Monte Carlo", "program": "The DFT code and UppASD 6.0.2", "known_error": "Our tests had too few crystals with such spins to give its error, but a weak ferromagnet's temperature can be over ten times too high."}, "notes": ["These values belong to the calculated collinear order, which may well not be the real one, and another order would have others.", "The spins are turned slightly, with all the electrons free to relax, and the energy is mapped on E = −Σ J e·e over pairs of unit vectors, so a positive J favours parallel spins.", "The response is on a k-mesh of 512 points, with 132 empty bands and a smearing of 0.1 eV.", "The Curie–Weiss temperature is much rougher than an ordering temperature, and can have the wrong sign where couplings compete.", "The remaining notes are on the crystal's structure and ground state.", "r²SCAN can give a metal moments that are too large, or that the real one lacks, and can choose the wrong order."], "caution": "Some of these results are doubtful; see the notes after them.", "structure": {"cell": {"a": 6.369, "c": 8.315}, "sites": [["Na", "2a", 0, 0, 0], ["Na", "4d", 0, 0.5, 0.25], ["Ba", "2b", 0, 0, 0.5], ["O", "16m", 0.2388, 0.2388, 0.1683]], "relaxed_in": "r²SCAN", "starting_structure": "a calculated one from the Alexandria database"}, "values": {"curie_temperature_K": null}, "ground_state": {"method": "r²SCAN", "program": "dft", "energy_above_hull_meV_per_atom": 49, "magnetic_order": "ferromagnetic"}, "notes_on_the_results": {"notes": ["None of the figures below is given as a value, since its spins lie on molecules or small clusters, whose atoms turn together, and the model takes each atom for a spin of its own.", "An oxide or a halide without a gap is often a false metal, whose couplings can be far from the real crystal's.", "In this calculation it is a metal. Its spins are O 0.37 μB, with what they induce around them.", "The chief couplings in meV, each with the first atom's number of such neighbours: O–O +117.0 (1 at 1.37 Å), +1.4 (1 at 2.80 Å), +11.5 (2 at 3.04 Å), +5.7 (2 at 3.33 Å), +5.5 (4 at 3.47 Å), −0.16 (2 at 4.13 Å), −1.3 (2 at 4.51 Å), −1.2 (2 at 4.70 Å), −0.8 (3 at 4.70 Å).", "All of one atom's couplings add up to: O +174 meV. The model fades them out between 7 and 14 Å, and each sum is of the faded ones, though the chief couplings are given whole.", "In the model this order is stable against every small turn, so no spiral, canting or other order lies lower.", "In a classical Monte Carlo (UppASD) it orders at 282 K, against 674 K in mean field. Moments this small change their size as they turn, which the model leaves out, so the temperatures may be wrong by a factor of two or more. The Curie–Weiss temperature is +674 K.", "Magnons, by UppASD's linear spin-wave theory without anisotropy: their band is 1640 meV wide, and the stiffness D of ħω = Dq² is 569 meV Å², the geometric mean of three principal values that run from 350 to 730. That is an exchange stiffness A of 4.1 pJ/m. The higher magnons would be broadened by the electrons' spin flips. The model holds these small moments at a fixed size, so its magnons may be far off.", "The remaining notes are on the crystal's structure and ground state.", "The crystal's O₂ or O₃ groups have unpaired electrons, which r²SCAN spreads into a band. The superoxides of K, Rb and Cs are really insulators (Kováčik et al., 2012, arXiv:1206.1423), and this crystal may well be one too."]}, "run_times": {"this_property": ["r²SCAN single point (12 atoms, 5×5×5 k-mesh, spin-polarised, light settings): 6 s on 4 vCPUs (AMD EPYC).", "r²SCAN single point with exchange couplings (12 atoms, 8×8×8 k-mesh, spin-polarised): 15 min on 16 vCPUs (AMD EPYC).", "UppASD, classical Heisenberg Monte Carlo temperature scan with the model's ground state and spin waves (8 spins and 2,180 couplings per cell, supercells of some thousands of spins): 52 s on 16 vCPUs (AMD EPYC).", "Together these used 4.3 vCPU-hours."]}}